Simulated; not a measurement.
{"formula": "CaRhIn", "space_group": "Pnma", "property": "thermal expansion", "method": {"name": "the quasi-harmonic approximation to first order (Grüneisen's relation), by finite displacements in r²SCAN", "program": "The DFT code for the forces and stresses, with our own scripts for the phonons and their sums", "known_error": "In our test of r²SCAN on 24 metals, mostly elements, the mean coefficient near 300 K was typically 10% from the measured one, and nine in ten were within 27%, while along an axis r²SCAN and PBEsol differed by up to 7 × 10⁻⁶/K in seven metals, and by 17 in a layered one."}, "notes": ["The phonons are frozen waves at 4 special wavevectors, in supercells of up to 24 atoms, with the crystal pulled and pushed by up to 0.8%.", "The modes and the stiffness are kept as at 0 K, so above 300 K a real crystal's coefficient usually rises further than these do.", "The full quasi-harmonic approximation, which lets the crystal soften as it swells, is no surer than the first order. Here the full approximation takes each frequency as a straight line in the strain. In our test on seven cubic crystals, a fifth to a third of its rise over the first-order value came from that simplification.", "In our test, a finer set of wavevectors typically moved the Grüneisen parameter of a group of modes by under 0.1, but by up to 0.4, and its mean frequency by up to 6%.", "The listed modes are at the volume of 0 K, and their Grüneisen parameters are for pressure from all sides. A single mode's is less sure than a group's, above all at a low frequency.", "In a metal the axes are much less sure than their mean.", "Left out are defects, melting and other changes of phase, and any anharmonicity beyond the modes' shift with strain.", "A mean coefficient is over the directions, and at one temperature unless a range is named. The bulk moduli are Reuss's bound. Those at 0 and 300 K are the static lattice's at those temperatures' volumes, so they have only the softening that comes from swelling. The modes are grouped by frequency, and their Grüneisen parameters are weighted by heat capacity. Those, the thermal pressures and any compliances are at the volume of 0 K with zero-point motion, and the mean coefficient is the thermal pressure over three times the modulus there.", "Wavevectors q are in the reciprocal axes of the conventional cell."], "caution": "Some of these results are doubtful; see the notes after them.", "structure": {"cell": {"a": 7.303, "b": 4.339, "c": 8.254}, "sites": [["Ca", "4c", 0.0246, 0.25, 0.1766], ["Rh", "4c", 0.2786, 0.25, 0.8772], ["In", "4c", 0.1507, 0.25, 0.5669]], "relaxed_in": "r²SCAN", "starting_structure": "a calculated one from the Materials Project"}, "values": {"mean_linear_expansion_at_300_K_1e-6_per_K": 12.6, "expansion_by_axis_at_300_K_1e-6_per_K": {"a": 15.4, "b": 13.6, "c": 8.8}, "thermal_pressure_by_axis_at_300_K_MPa_per_K": {"a": 2.8, "b": 2.8, "c": 3.0}, "compliances_at_0_K_per_TPa": {"S11": 13.1, "S22": 23.1, "S33": 17.7, "S12": -4.37, "S13": -3.03, "S23": -12.9}, "mean_linear_expansion_by_temperature_1e-6_per_K": {"100 K": 9.4, "200 K": 12.0, "300 K": 12.6, "400 K": 12.9, "500 K": 13.0, "700 K": 13.1, "1000 K": 13.2, "1300 K": null}, "mean_linear_expansion_from_300_to_1000_K_1e-6_per_K": 13.0, "fully_quasi_harmonic_expansion_at_300_K_1e-6_per_K": 13.5, "electrons_part_of_expansion_1e-6_per_K": 0.1, "mean_gruneisen_parameter_at_300_K": 1.53, "mean_frequency_by_third_of_the_modes_cm-1": {"lowest": 75, "middle": 134, "highest": 176}, "gruneisen_parameter_by_third_of_the_modes": {"lowest": 1.1, "middle": 1.7, "highest": 1.8}, "part_of_mean_expansion_by_third_of_the_modes_1e-6_per_K": {"lowest": 3.0, "middle": 4.7, "highest": 4.8}, "thermal_pressure_at_300_K_MPa_per_K": 2.8, "zero_point_swelling_percent_of_volume": 0.39, "volume_at_300_K_Å3_per_atom": 22.07, "density_at_300_K_g_per_cm3": 6.47, "static_bulk_modulus_GPa": 76, "bulk_modulus_at_0_K_GPa": 75, "bulk_modulus_at_300_K_GPa": 73, "heat_capacity_at_constant_pressure_at_300_K_J_per_K_mol_atoms": 24.9, "specific_heat_at_300_K_J_per_g_K": 0.289, "electrons_part_of_heat_capacity_J_per_K_mol_atoms": 0.3, "calculated_wavevectors": [{"at": "q = (0, 0, 1/2)", "percent_of_zone": 25.0, "modes_as_cm-1_and_gruneisen_parameter": [[40, 0.9], [40, 0.9], [47, 0.9], [47, 0.9], [79, 1.4], [79, 1.4], [82, 1.7], [82, 1.7], [86, 1.0], [86, 1.0], [94, 1.1], [94, 1.1], [120, 1.6], [120, 1.6], [123, 1.6], [123, 1.6], [136, 2.0], [136, 2.0], [144, 2.0], [144, 2.0], [146, 1.8], [146, 1.8], [152, 1.9], [152, 1.9], [157, 2.1], [157, 2.1], [158, 1.5], [158, 1.5], [167, 1.9], [167, 1.9], [174, 1.76], [174, 1.76], [189, 1.87], [189, 1.87], [201, 1.46], [201, 1.46]]}, {"at": "q = (1/2, 0, 1/2)", "percent_of_zone": 25.0, "modes_as_cm-1_and_gruneisen_parameter": [[53, 0.8], [53, 0.8], [57, 1.6], [57, 1.6], [70, 1.4], [70, 1.4], [71, 1.2], [71, 1.2], [90, 1.5], [90, 1.5], [91, 1.4], [91, 1.4], [119, 1.5], [119, 1.5], [128, 1.3], [128, 1.3], [138, 2.0], [138, 2.0], [143, 1.7], [143, 1.7], [145, 2.3], [145, 2.3], [149, 1.8], [149, 1.8], [160, 1.9], [160, 1.9], [163, 2.0], [163, 2.0], [163, 1.8], [163, 1.8], [171, 1.6], [171, 1.6], [182, 2.04], [182, 2.04], [204, 1.44], [204, 1.44]]}, {"at": "q = (0, 1/2, 1/2)", "percent_of_zone": 25.0, "modes_as_cm-1_and_gruneisen_parameter": [[59, 1.5], [59, 1.5], [60, 0.5], [60, 0.5], [75, 1.5], [75, 1.5], [76, 0.9], [76, 0.9], [101, 1.6], [101, 1.6], [104, 0.9], [104, 0.9], [115, 1.3], [115, 1.3], [119, 1.3], [119, 1.3], [120, 1.4], [120, 1.4], [136, 1.9], [136, 1.9], [148, 2.0], [148, 2.0], [151, 2.0], [151, 2.0], [151, 1.9], [151, 1.9], [170, 2.03], [170, 2.03], [177, 2.09], [177, 2.09], [181, 2.05], [181, 2.05], [189, 1.57], [189, 1.57], [197, 1.5], [197, 1.5]]}, {"at": "q = (1/2, 1/2, 1/2)", "percent_of_zone": 25.0, "modes_as_cm-1_and_gruneisen_parameter": [[59, 0.2], [59, 0.2], [59, 0.2], [59, 0.2], [69, 0.7], [69, 0.7], [69, 0.7], [69, 0.7], [103, 1.5], [103, 1.5], [103, 1.5], [103, 1.5], [114, 1.6], [114, 1.6], [114, 1.6], [114, 1.6], [127, 1.8], [127, 1.8], [127, 1.8], [127, 1.8], [148, 1.8], [148, 1.8], [148, 1.8], [148, 1.8], [168, 2.1], [168, 2.1], [168, 2.1], [168, 2.1], [176, 2.12], [176, 2.12], [176, 2.12], [176, 2.12], [193, 1.52], [193, 1.52], [193, 1.52], [193, 1.52]]}]}, "ground_state": {"method": "r²SCAN", "program": "dft", "energy_above_hull_meV_per_atom": 0, "magnetic_order": "none"}, "notes_on_the_results": {"notes": ["The wavevectors were chosen by the learned potentials PET-OMAD and PET-MAD, which give 12.6 and 13.9 × 10⁻⁶/K for the mean coefficient at 300 K, on structures that the potentials relaxed and DFT didn't. To judge by them, this set may miss the mean coefficient by 0.2 × 10⁻⁶/K, and an axis by 1.1.", "By 1300 K its length along an axis has changed by over 1.7%, beyond which this first-order theory isn't trusted. At face value, and if the crystal stays solid, its mean coefficient is 13.3 × 10⁻⁶/K at 1300 K, which isn't counted as a result.", "No mode at these wavevectors has a negative Grüneisen parameter.", "In DFT the crystal has no imaginary mode at the wavevectors that were calculated for these numbers, near the volume that zero-point motion gives it. The electrons are smeared by 0.25 eV, which can hide an instability that comes from states near the Fermi level. The crystal is stable throughout the zone in the learned potentials PET-OMAD, PET-MAD and PET-OMat, on structures that the potentials relaxed and DFT didn't.", "A separate calculation of its harmonic spectrum, by frozen waves, found no imaginary mode at its own wavevectors."]}, "run_times": {"this_property": ["The learned potential PET-OMAD, relaxation, and quasi-harmonic phonons in supercells (12-atom unit cell): 2.2 min on 4 vCPUs (AMD EPYC).", "The learned potential PET-MAD, relaxation, and quasi-harmonic phonons in supercells (12-atom unit cell): 3.1 min on 4 vCPUs (AMD EPYC).", "The learned potential PET-OMat, relaxation, and quasi-harmonic phonons in supercells (12-atom unit cell): 2.3 min on 4 vCPUs (AMD EPYC).", "r²SCAN single point, 28 runs (12 atoms, 224 k-points): 59 to 88 s each on 4 vCPUs (Intel Xeon), summing to 33 min.", "r²SCAN single point, 132 runs (24 atoms): from 16 s (48 k-points) to 98 s (4×4×4 k-mesh) on 16 vCPUs, summing to 90 min.", "Together these used 27 vCPU-hours."]}}